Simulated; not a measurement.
{"formula": "Sr3Au4Si2", "space_group": "C2/m", "property": "Mössbauer parameters", "of": {"nucleus": "197Au"}, "method": {"name": "r²SCAN", "program": "dft", "known_error": "Those of linear gold(I) were 11 to 38% too small, and those of square-planar gold(III) up to 1.9 mm/s off, most of all where the measured one is near zero."}, "notes": ["Spin–orbit coupling is left out, which can move the gradients at and beside Au. In our tests it moved some heavy elements' by next to nothing, and Bi's in Bi₂Se₃ by over half.", "The line was fitted to shifts from −1.47 to +2.45 mm/s, so one outside that range may be further off."], "structure": {"cell": {"a": 11.673, "b": 4.426, "c": 8.869, "beta": 101.07}, "sites": [["Sr", "2a", 0, 0, 0], ["Sr", "4i", 0.3327, 0, 0.3338], ["Au", "4i", 0.0592, 0, 0.3762], ["Au", "4i", 0.288, 0, 0.9249], ["Si", "4i", 0.3972, 0, 0.7146]], "relaxed_in": "r²SCAN", "starting_structure": "a calculated one from the Alexandria database"}, "values": {"sites": {"Au1": {"isomer_shift_mm_per_s": null, "quadrupole_splitting_mm_per_s": -4.32, "Vzz_1e21_V_per_m2": -37.2, "asymmetry": 0.78, "Vzz_axis": "along b"}, "Au2": {"isomer_shift_mm_per_s": null, "quadrupole_splitting_mm_per_s": 4.07, "Vzz_1e21_V_per_m2": 35.4, "asymmetry": 0.73, "Vzz_axis": "at 90° to its shortest bond (to Si)"}}}, "ground_state": {"method": "r²SCAN", "program": "dft", "energy_above_hull_meV_per_atom": 17, "magnetic_order": "none"}, "notes_on_the_results": {"notes": ["The parameters are for atoms at rest. Velocities are for the γ ray of 77.3 keV. The splitting has the sign of eQVzz, for the ground level's tabulated quadrupole moment Q of +547 mb (Stone, IAEA, INDC(NDS)-0833, 2021). A site's number counts its element's sites in the structure's order.", "At Au1 the isomer shift comes out as +5.09 mm/s.", "At Au2 the isomer shift comes out as +5.19 mm/s.", "By Löwdin's projections in the DFT code, Au1's d orbitals hold 9.60 electrons, and dxy + dx²−y² − (dxz + dyz)/2 − dz² is +0.10, with z along the axis of Vzz; Au2's d orbitals hold 9.67 electrons, and dxy + dx²−y² − (dxz + dyz)/2 − dz² is −0.05, with z along the axis of Vzz. These counts move charge from anions to cations, so they compare only between sites with like neighbours, and to about 0.03 electron. A positive imbalance makes Vzz more positive, but uneven p orbitals, which aren't counted, often outweigh it.", "The isomer shift is against a source in Pt, from the density at the nucleus by a straight line that is fitted to the measured shifts of 12 sites. It misses those by nearly a fifth of their range, so the shift isn't given as a value."]}, "run_times": {"this_property": ["r²SCAN single point with electric field gradients (9 atoms, 1,920 k-points): 45 s on 16 vCPUs (Intel Xeon).", "r²SCAN single point with electric field gradients on a coarser k-mesh as a check (9 atoms, 810 k-points): 46 s on 4 vCPUs (Intel Xeon).", "r²SCAN single point (9 atoms, 450 k-points): 8 s on 16 vCPUs (AMD EPYC).", "Together these used 17 vCPU-minutes."]}}